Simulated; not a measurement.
{"formula": "BaV8O16", "space_group": "P-1", "property": "surface energy and work function", "of": {"face": "(0 1 0)", "terminations": ["Ba, with 2 O at 0.30 Å beneath it as cut", "2 O, with 2 V at 1.01 Å beneath it as cut"]}, "method": {"name": "r²SCAN on a slab", "program": "dft", "known_error": "In our r²SCAN tests on four faces of Fe and Ni, work functions were 0.25 to 1.0 eV too low, and Fe's mean surface energy matched measurement; other magnets' are untested."}, "notes": ["The slab was started in the crystal's magnetic order, and no other was tried at the face.", "The surface stress is rough: in our test on one face of a metal, it went from 0.8 to 1.9 N/m with the mesh and the thickness.", "The moments are sizes, for each element's outermost atoms, however deep those lie. Each is within a sphere whose radius is about 0.4 of its atom's shortest bond, so a change in that bond at the face changes the value by that alone.", "The cut breaks 9.9 Ba–O (2.88 to 2.90 Å) and 9.9 V–O (2.04 to 2.05 Å) bonds per nm², for the two new faces together.", "The slab's two sides differ, so its energy and stress are their means, and any pair of numbers is in the order of the terminations.", "The slab's atoms weren't shaken in DFT, so any distortion that orders the orbitals at the face may have been missed. In our tests with a U on six faces whose ions have a choice of orbitals, shaking lowered two surface energies, by 12 and 23%.", "The slab is bare and stoichiometric. A learned potential (PET-OMat) chose its cut and starting positions, from which r²SCAN relaxed it, with its middle held. A reconstruction may have been missed, and no other thickness was tried.", "The remaining notes are on the crystal's structure and ground state.", "Without a U, r²SCAN can turn an insulating oxide or halide with moments into a metal.", "r²SCAN can give a metal moments that are too large, or that the real one lacks, and can choose the wrong order."], "caution": "Some of these results are doubtful; see the notes after them.", "values": {"mean_surface_energy_J_per_m2": 0.89, "work_function_eV": [2.47, 5.71], "mean_tensile_surface_stress_averaged_over_directions_N_per_m": -0.3, "outer_atoms_move_out_from_slab_middle_A": [{"Ba": -0.46}, {"O": {"least": -0.11, "greatest": 0.03}}], "moment_within_spheres_of_topmost_atoms_μB": [{"V": 0.85}, {"V": 0.71}], "their_moment_within_spheres_in_the_crystal_μB": [{"V": 1.01}, {"V": 1.01}]}, "structure": {"cell": {"a": 5.67, "b": 7.239, "c": 7.242, "alpha": 87.83, "beta": 78.7, "gamma": 78.7}, "sites": [["Ba", "1a", 0, 0, 0], ["V", "2i", 0.0715, 0.524, 0.187], ["V", "2i", 0.1665, 0.8137, 0.5238], ["V", "2i", 0.3389, 0.1831, 0.4652], ["V", "2i", 0.4286, 0.4657, 0.8177], ["O", "2i", 0.0221, 0.2952, 0.6223], ["O", "2i", 0.1485, 0.0434, 0.352], ["O", "2i", 0.1691, 0.6233, 0.7054], ["O", "2i", 0.1698, 0.352, 0.9573], ["O", "2i", 0.3246, 0.6458, 0.0436], ["O", "2i", 0.3324, 0.3797, 0.2954], ["O", "2i", 0.3464, 0.9575, 0.6457], ["O", "2i", 0.4808, 0.7044, 0.3793]], "relaxed_in": "r²SCAN", "starting_structure": "a calculated one from the Alexandria database", "slab": {"atoms": 50, "thickness_A": 14.2, "surface_cell": {"a": 5.67, "b": 7.24, "gamma": 101.3}}}, "ground_state": {"method": "r²SCAN", "program": "dft", "energy_above_hull_meV_per_atom": 0, "magnetic_order": "ferromagnetic"}, "notes_on_the_results": {"notes": ["In r²SCAN+U (U = 1 eV on V) the crystal has a gap of 0.23 eV. Here it's relaxed and cut without the U, which our slabs keep only for closed shells, or for magnets with a clear gap. The slab's d or f electrons may still have settled in other orbitals than the crystal's, which isn't checked directly.", "Another cut of this face gives 0.98 J/m², as the mean of its two sides."]}, "run_times": {"this_property": ["The learned potential PET-OMat, first guess at the structure, which DFT may not use (25 atoms): 15 s on 4 vCPUs (AMD EPYC).", "The learned potential PET-OMat, screening and relaxations of candidate slabs, 4 runs: from 2.3 min (at most 96 atoms, 1 face) to 6.2 min (at most 96 atoms, 12 faces) on 16 vCPUs (AMD EPYC), summing to 14 min.", "r²SCAN relaxation in a fixed cell, 5 runs (spin-polarised, cell with vacuum): from 5.2 min (50 atoms, 35 k-points, 9 steps) to 14 min (75 atoms, 28 k-points, 14 steps) on 16 vCPUs, summing to 45 min.", "r²SCAN single point, 8 runs (spin-polarised): from 3.0 min (25 atoms, 800 k-points) to 8.0 min (75 atoms, 60 k-points, cell with vacuum) on 16 vCPUs (AMD EPYC), summing to 40 min.", "Together these used 26 vCPU-hours.", "These runs were for 5 cuts of its faces together."]}}